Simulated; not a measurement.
{"fragment": "SiH4", "formula": "SiH4", "covered_by": "O*, 15 in the cell, or 13.5 a nm²", "face": "Mo(321)", "about": "Part of a network of reactions for the thermal atomic layer deposition of Mo on itself. The slab was cut from the crystal at rev-vdW-DF2's lattice (a = 3.149 Å), and is 8.2 Å thick, with its lowest 45% of atoms held. It has narrow (110) terraces, between close-packed steps. In rev-vdW-DF2's tests of this slab with Cl, CO and an adatom, a finer k-mesh than the energies' moved an energy of adsorption by up to 0.02 eV (0.9%), a wider cell (where the site was the same) by 0.010 eV (0.5%), and more held layers by 0.007 eV (0.4%), where the percentages are of those energies' mean size.", "method": "Plane-wave PAW DFT in our DFT code. rev-vdW-DF2 made the structures and vibrations, from starts that learned potentials proposed, and r²SCAN+rVV10, optB88-vdW and RPBE are single points on those structures. optB88-vdW is close kin to rev-vdW-DF2, so their agreement shows little. RPBE has no dispersion, so it binds large fragments too weakly, to the slab and to each other. A star marks what is adsorbed. Energies are electronic, with no zero-point energy unless they say so. PET-MAD ran with D3 dispersion. The slab is Mo66, with its lowest 30 atoms held, in a cell of 1.11 nm² by 25 Å, with a dipole correction. Its k-mesh is 2×2 shifted for structures and 3×3 for energies, which are extrapolated from a Gaussian smearing of 0.2 eV. Each energy had a search for lower electronic states. rev-vdW-DF2's also tested for a magnet, and the other methods have spin only where it found one. In a bond or a structure the slab's atoms are marked (s) and the layer's (l), and z is from the slab's highest atom under the layer alone. Atoms count as bonded within 1.22 times the sum of their covalent radii plus 0.1 Å, and hollows of different stacking aren't told apart. Wavenumbers are with the slab held still, so by the reduced mass the stretch of a bond to one of its atoms is too low, by up to about half where that atom is much the lighter. The layer is held still too, so the stretch of a heavy atom's bond to one of its light atoms can be several times too low. The layer's copies are spectators, and whatever the equation names is added to them. Every structure has that same count, which stay whole on the slab but are arranged anew, and its energy is taken against the layer alone, as its own search arranged it, which needn't be the lowest way. What is added can squeeze the spectators into the rest of a small cell, which can cost more than on a wide face at this coverage. Only a metal atom that is added, bare or in a complex, may bond to spectators, and not if one of its ligands is their like. Any other bond to one counts as another species, and so as another step. Whether such a layer would form, or last at a process's temperature, isn't tested here.", "the_layer_alone_in_rev-vdW-DF2": {"copies_by_their_bonds": {"O to 3 Mo": 7, "O to 4 Mo": 5, "O to 2 Mo": 3}}, "known_errors": ["Against 9 binding energies of H, O and small molecules on Ru, Rh and Ir, derived from measurements, the mean absolute error was 0.33 eV (29% of the mean size) in rev-vdW-DF2, 0.49 (43%) in r²SCAN+rVV10, 0.33 (29%) in optB88-vdW and 0.29 (25%) in RPBE. In rev-vdW-DF2, all of them were too strong. RPBE's error is mostly that of NH₃ and two alkanes, which it binds too weakly or not at all. In rev-vdW-DF2, 7 differences between them of over 0.2 eV (0.61 on average) were 25% off, and 100% had the right sign. So rev-vdW-DF2 missed our pass mark (0.2 eV and 25%, with differences under 50% off and 85% right in sign). Trends between faces are barely tested. No measured case had a halogen, a precursor or a large ligand, or was on Mo or a compound.", "That check is of clean faces. Among spectators only two values were checked, water's binding among O on Ru and CO's barrier to burning among O on Rh (with 0.44 of a layer, against the measured 0.5), and the mean absolute error was 0.18 eV (20% of the mean size) in rev-vdW-DF2, 0.33 (37%) in r²SCAN+rVV10, 0.18 (21%) in optB88-vdW and 0.27 (30%) in RPBE. These are too few for a pass.", "A lower arrangement may exist. A fragment that is no step's reactant has seldom had such a start.", "Of 161 random states and tops on covered faces, a search twice as long from another seed found one lower by over 0.1 eV for 29 (18%), by 1.12 eV at most, and only a higher one for 25. It found one for 1 of the 2 that had none.", "In 14 random cases with no spin in the narrower cells, VASP's r²SCAN+rVV10 gave the saddles' heights over their two ends within 0.008 eV of this program's on average (1.0% of their mean size), and 0.04 eV at worst."], "search": "The learned potential PET-MAD relaxed 56 starts, and then 32 changes to the lowest. The starts brought the free molecule down onto the layer or into a hole in it, or took its poses from the clean face, so a lower form may lie behind a barrier. Some were set aside, as it broke up (27 starts); it bonded to a spectator (1 start). Another learned potential relaxed the lowest again. DFT relaxed 6 of the proposed structures.", "reaction": "SiH4(g) → SiH4*", "in_rev-vdW-DF2": {"bonded": "Si to 1 Mo; H to 1 Mo", "bonds_to_the_slab_Å": {"Si1–Mo(s)": [2.8], "H3–Mo(s)": [1.85]}, "own_bonds_Å": {"Si1–H2": 1.49, "Si1–H3": 1.7, "Si1–H4": 1.49, "Si1–H5": 1.49}, "bader_charge_e": 0.01, "bader_charges_e": {"Si1": 2.41, "H2": -0.61, "H3": -0.55, "H4": -0.61, "H5": -0.61}, "work_function_eV": {"the_layer_alone": 6.09, "with_it": 5.66}, "wavenumbers_cm-1": "52 62 105 142 414 427 762 809 868 928 988 1504 2162 2177 2204", "to_the_nearest_spectators_Å": ["H3–O(l) 2.95", "H3–O(l) 3.01", "H3–O(l) 3.04"], "structure_Å": "Si1 0.00 0.00 2.50; H2 -0.34 -1.36 2.99; H3 -1.02 0.54 1.25; H4 1.46 0.27 2.35; H5 -0.63 1.04 3.36; Mo(s) -0.49 -0.46 -0.22; O(l) -1.02 3.00 -0.38; O(l) -3.89 0.12 0.42; O(l) -3.26 2.59 1.18"}, "notes": ["On the clean face it relaxed to SiH2* + 2 H*."], "doubts": ["Some of these results are doubtful; see the notes after them."], "notes_on_the_results": {"doubts": ["On PET-MAD 28 of 56 starts of SiH4* broke up, so it may split where it reaches the slab, as most of those starts put it in a ready hole in the layer. Its state is only the lowest that stayed whole."]}, "run_times": ["a search for a fragment's layers with the learned potential PET-MAD (92 atoms): 1,956 s on 16 vCPUs (AMD EPYC).", "anneals by molecular dynamics, and relaxations with a learned potential, and not DFT (81 atoms): 141 s on one shared H100.", "relaxations with a learned potential, and not DFT, 2 runs (81 to 86 atoms): 2 s each on one shared H100.", "rev-vdW-DF2 relaxation of a slab in our DFT code, 11 runs (81 to 86 atoms): 82 to 382 s each on 16 vCPUs (AMD EPYC, Intel Xeon).", "rev-vdW-DF2 single point on a slab in our DFT code, with a search for lower electronic states, 8 runs (81 to 86 atoms): 31 to 1,363 s each on 16 vCPUs (AMD EPYC, Intel Xeon).", "a search for a fragment's poses with the learned potential PET-MAD (71 atoms): 229 s on 16 vCPUs (AMD EPYC).", "a search for a fragment's poses among spectators with the learned potential PET-MAD (86 atoms): 637 s on 16 vCPUs (AMD EPYC).", "r²SCAN+rVV10 single point on a slab in our DFT code, with a search for lower electronic states, 5 runs (81 to 86 atoms): 175 to 869 s each on 16 vCPUs (AMD EPYC, Intel Xeon).", "optB88-vdW single point on a slab in our DFT code, with a search for lower electronic states, 5 runs (81 to 86 atoms): 72 to 121 s each on 16 vCPUs (AMD EPYC, Intel Xeon).", "RPBE single point on a slab in our DFT code, with a search for lower electronic states, 5 runs (81 to 86 atoms): 49 to 86 s each on 16 vCPUs (AMD EPYC, Intel Xeon).", "rev-vdW-DF2 force constants of an adsorbate by finite differences in our DFT code (86 atoms): 580 s on 16 vCPUs (Intel Xeon).", "rev-vdW-DF2 relaxation with a molecule's height held in our DFT code, with the learned potential PET-MAD choosing the steps, 2 runs (86 atoms): 115 to 310 s each on 16 vCPUs (AMD EPYC, Intel Xeon)."]}